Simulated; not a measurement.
{"formula": "Sc2S3", "space_group": "Pnma", "property": "lattice thermal conductivity", "of": {"temperature_K": 300}, "method": {"name": "the phonons' Boltzmann equation with three-phonon, four-phonon and isotope scattering, and wave-like tunnelling between branches, on forces from r²SCAN", "program": "The DFT code, phono3py 4.13 and FourPhonon 1.3, with our own scripts for the force constants", "known_error": "In our test of r²SCAN near 300 K on 44 crystals that are bonded in three dimensions, it lay typically 13% above single crystals' measured values and 50% above polycrystals', and one in ten was off by a factor of 2."}, "notes": ["The conductivity is a mean over directions, for the perfect lattice as it is at 0 K, whether or not that survives to this temperature.", "The force constants were fitted to the forces in 70 randomly displaced supercells, with Born charges found by perturbation theory with r²SCAN.", "The strongest bonds set the cubic forces' share, which says little of a loosely held atom.", "The carriers' medians are weighted by the heat that each mode carries, and that of the free path needn't be the product of the other two. These medians follow whichever modes still carry the heat, so more scattering can raise them.", "Branches are counted from the lowest at each wavevector.", "The phonons' mesh has 315 wavevectors, and a listed mode's share of the heat is that of all its equivalent wavevectors together. The modes nearest Γ also stand for the longer waves that the mesh misses, so their shares, and those of the lowest frequencies, depend on the mesh.", "Tunnelling between branches is in the conductivity, and is left out of the shares of the heat and of the medians.", "An element's sites are numbered in the order in which the structure lists them.", "Wavevectors q are in the reciprocal axes of the conventional cell.", "The remaining notes are on the crystal's structure and ground state.", "The gap in r²SCAN is typically 20 to 30% too narrow, by our tests."], "caution": "The crystal's structure or ground state is in some doubt; see the notes after the results.", "structure": {"cell": {"a": 6.731, "b": 9.556, "c": 6.188}, "sites": [["Sc", "4a", 0, 0, 0], ["Sc", "4c", 0.102, 0.25, 0.4535], ["S", "4c", 0.4383, 0.25, 0.6613], ["S", "8d", 0.182, 0.5839, 0.6751]], "relaxed_in": "r²SCAN", "starting_structure": "a calculated one from the Materials Project"}, "values": {"conductivity_W_per_m_K": 2.3, "conductivity_by_axis_W_per_m_K": {"a": 2.7, "b": 1.9, "c": 2.2}, "isotopically_pure_conductivity_W_per_m_K": 2.3, "conductivity_in_100_nm_grains_W_per_m_K": 1.9, "conductivity_by_axis_within_one_100_nm_grain_W_per_m_K": {"a": 2.2, "b": 1.7, "c": 1.8}, "frequency_below_which_heat_is_carried_in_100_nm_grains_cm-1": {"50%": 82, "90%": 305}, "percent_of_heat_by_the_lowest_three_branches_in_100_nm_grains": 42, "lattice_thermal_diffusivity_mm2_per_s": 1.2, "isochoric_heat_capacity_MJ_per_m3_K": 1.88, "heat_carriers": {"median_free_path_nm": 8.8, "median_speed_km_per_s": 2.9, "median_lifetime_ps": 2.8, "percent_of_heat_capacity_that_carries_half_the_heat": 0.94}, "frequency_below_which_heat_is_carried_cm-1": {"50%": 69, "90%": 277}, "percent_of_heat_by_frequency_cm-1": {"0 to 50": 31, "50 to 100": 35, "100 to 150": 11, "150 to 200": 7, "200 to 250": 4, "250 to 300": 4, "300 to 350": 3, "350 to 400": 4, "over 400": 1}, "percent_of_heat_by_branch": {"1": 13, "2": 18, "3": 17, "4": 14, "5": 3, "6": 2, "7 to 60": 33}, "modes_that_carry_the_most_heat": [{"branch": 4, "at": "q = (1/7, 0, 0)", "equivalent_wavevectors": 2, "frequency_cm-1": 56, "speed_km_per_s": 7.8, "lifetime_ps": 13, "percent_of_heat": 5.7}, {"branch": 3, "at": "q = (0, 0, 1/9)", "equivalent_wavevectors": 2, "frequency_cm-1": 38, "speed_km_per_s": 6.3, "lifetime_ps": 20, "percent_of_heat": 4.7}, {"branch": 2, "at": "q = (1/7, 0, 1/9)", "equivalent_wavevectors": 4, "frequency_cm-1": 36, "speed_km_per_s": 3.8, "lifetime_ps": 24, "percent_of_heat": 4.1}, {"branch": 4, "at": "q = (1/7, 0, 1/9)", "equivalent_wavevectors": 4, "frequency_cm-1": 67, "speed_km_per_s": 7.0, "lifetime_ps": 5.6, "percent_of_heat": 3.3}, {"branch": 2, "at": "q = (0, 1/5, 0)", "equivalent_wavevectors": 2, "frequency_cm-1": 26, "speed_km_per_s": 3.7, "lifetime_ps": 21, "percent_of_heat": 2.1}, {"branch": 3, "at": "q = (0, 1/5, 1/9)", "equivalent_wavevectors": 4, "frequency_cm-1": 53, "speed_km_per_s": 5.3, "lifetime_ps": 6.1, "percent_of_heat": 2.0}, {"branch": 3, "at": "q = (0, 1/5, 0)", "equivalent_wavevectors": 2, "frequency_cm-1": 40, "speed_km_per_s": 5.1, "lifetime_ps": 10, "percent_of_heat": 2.0}, {"branch": 1, "at": "q = (0, 1/5, 0)", "equivalent_wavevectors": 2, "frequency_cm-1": 21, "speed_km_per_s": 3.0, "lifetime_ps": 28, "percent_of_heat": 1.9}], "heat_capacity_weighted_anharmonic_linewidth_percent_of_frequency": 3.4, "cubic_forces_at_classical_thermal_displacements_percent_of_harmonic": 17, "four_phonon_percent_of_heat_carrying_phonons_scattering": 9, "tunnelling_percent_of_conductivity": 23}, "ground_state": {"method": "r²SCAN", "program": "dft", "energy_above_hull_meV_per_atom": 93, "magnetic_order": "none"}, "notes_on_the_results": {"notes": ["The conductivity would be 8% higher without four-phonon scattering, and unchanged in the relaxation-time approximation.", "Our own correction for the longest sound waves, which phono3py's mesh samples poorly, gives 11% of the conductivity.", "The grains' walls are taken to scatter every phonon. The conductivity in grains includes 0.51 W/(m K) of tunnelling, which was calculated again with the walls' scattering added to the modes' widths. The values by axis within one grain include tunnelling.", "Tunnelling isn't calculated again for the mean values without four-phonon scattering and with one isotope of each element, but is held at 0.51 W/(m K).", "By the fitted force constants, the lowest optical mode at Γ is 52 cm⁻¹, with 60% of its kinetic energy on S (56% on S2) and 40% on Sc (22% on Sc2 and 18% on Sc1); and the lowest mode of the waves that double the cell, at q = (1/2, 0, 1/2), is 45 cm⁻¹, moving the atoms mostly along b, with 52% of its kinetic energy on S (50% on S2) and 48% on Sc (36% on Sc2 and 11% on Sc1). A mode can be low because its atoms are heavy, so these shares needn't show which atom is held most loosely.", "A separate calculation of its harmonic spectrum, by frozen waves, found no imaginary mode at its own wavevectors.", "The remaining notes are on the crystal's structure and ground state.", "The crystal lies 93 meV per atom above another structure of this formula, one from the Materials Project in space group Fddd."]}, "run_times": {"this_property": ["Drawing of randomly displaced supercells: 2 s on 4 vCPUs (AMD EPYC).", "r²SCAN single point, 74 runs: from 8 s (80 atoms, 4 k-points) to 90 s (100 atoms, 12 k-points) on 16 vCPUs, summing to 34 min.", "r²SCAN DFPT permittivity and Born charges with their ground state (20 atoms, 36 k-points, further k-points of its own for the field's response): 65 s on 16 vCPUs (Intel Xeon).", "phono3py and FourPhonon, phonon Boltzmann transport with three-phonon scattering and randomly sampled four-phonon processes, after a fit of force constants to given forces (20 atoms, 315 three-phonon q-points): 4.6 min on 16 vCPUs (AMD EPYC).", "Together these used 11 vCPU-hours."]}}